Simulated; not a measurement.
{"formula": "TiTaV2Ge2", "space_group": "P4mm", "property": "relaxed structure and formation energy", "method": {"name": "r²SCAN", "program": "dft", "known_error": "On magnetic metals in our tests, it missed measured formation enthalpies by 0.08 eV per atom and volumes by 2% on average. Its competing phases and elements may have used any of our builds. Put on one zero, their energies agreed within 0.13 meV per atom in nine of ten, but about one magnetic run in fifty ended in another state."}, "notes": ["A learned potential took the relaxation's first steps, and DFT finished it. No distortion of lower symmetry was looked for, except any that an order of spins or orbitals brings, so the crystal may be unstable against one.", "The values with spin–orbit coupling rest on a further run, with no atom moved and the spins started along c. All the others leave it out.", "The hull is built from a list of measured and predicted phases of these elements, in the same method. Most of those were relaxed by a learned potential and then loosely by DFT, which in a few left the potential's cell as it was.", "In our tests the cohesive energies of 22 transition metals missed by 0.4 eV per atom on average, and a compound carries its elements' errors in proportion.", "The states at the Fermi level are averaged over about 0.1 eV.", "A label such as Ge1 counts that element's sites, in the structure's order.", "Our list of phases has no other structure of this formula, so none was compared."], "caution": "Some of these results are doubtful; see the notes after them.", "values": {"formation_energy_eV_per_atom": -0.544, "energy_above_hull_meV_per_atom": 9, "cohesive_energy_eV_per_atom": 5.5, "band_gap_eV": 0.0, "states_at_fermi_level_per_eV_per_atom": 0.43, "unenhanced_sommerfeld_coefficient_mJ_per_K2_per_mol_of_atoms": 1.02, "density_g_per_cm3": 8.75, "volume_Å3_per_atom": 15.05, "magnetic_order": "antiferromagnetic", "kind_of_order_is_decided_in_this_method": false, "net_moment_μB_per_formula_unit": 0.0, "formation_energy_with_spin_orbit_eV_per_atom": -0.545, "band_gap_with_spin_orbit_eV": 0.0, "states_at_fermi_level_with_spin_orbit_per_eV_per_atom": 0.42, "dimensions_of_bonding": 3, "is_polar": true, "nearest_neighbours_Å": {"V–V": 2.53, "V–Ge": 2.57, "Ta–Ge": 2.63, "Ti–Ge": 2.63}, "neighbours": {"Ti": "5 Ge (4 at 2.63 and 1 at 2.65 Å), 4 V at 3.14 Å and 4 Ta at 3.17 Å", "Ta": "5 Ge (4 at 2.63 and 1 at 2.65 Å), 4 V at 3.14 Å, 4 Ti at 3.17 Å and 4 Ta at 3.57 Å", "V": "4 V at 2.53 Å, 4 Ge at 2.57 Å, 2 Ti at 3.14 Å and 2 Ta at 3.14 Å", "Ge1": "4 V at 2.57 Å, 4 Ta at 2.63 Å and 1 Ti at 2.65 Å", "Ge2": "4 V at 2.57 Å, 4 Ti at 2.63 Å and 1 Ta at 2.65 Å"}, "shortest_distances_of_other_pairs_Å": {"Ti–Ti": 3.57, "Ge–Ge": 3.57}, "lowest_mixture_of_other_formulas": [{"formula": "TaVGe", "space_group": "Pnma", "share_of_atoms": 0.5, "formation_energy_eV_per_atom": -0.473, "structure_is_by_analogy": true}, {"formula": "TiVGe", "space_group": "P4/nmm", "share_of_atoms": 0.5, "formation_energy_eV_per_atom": -0.633, "structure_is_by_analogy": true}], "energy_above_that_mixture_meV_per_atom": 9}, "structure": {"cell": {"a": 3.573, "c": 7.073}, "sites": [["Ti", "1a", 0, 0, 0], ["Ta", "1b", 0.5, 0.5, 0.27], ["V", "2c", 0.5, 0, 0.6352], ["Ge", "1a", 0, 0, 0.3746], ["Ge", "1b", 0.5, 0.5, 0.896]], "relaxed_in": "r²SCAN", "before_relaxation": {"source": "a calculated one from the Open Quantum Materials Database", "space_group": "P4mm", "cell": {"a": 3.58, "c": 7.109}, "sites": [["Ti", "1a", 0, 0, 0], ["Ta", "1b", 0.5, 0.5, 0.27], ["V", "2c", 0.5, 0, 0.6352], ["Ge", "1a", 0, 0, 0.3744], ["Ge", "1b", 0.5, 0.5, 0.8964]]}}, "notes_on_the_results": {"notes": ["The formation energy is relative to ω-Ti (lower in r²SCAN than its usual form), bcc Ta, bcc V and diamond Ge.", "The relaxed crystal is itself among the listed phases, one from OQMD.", "The magnetic order is undecided, since the lowest states are too close to rank with confidence. Only some starts reach its moments, and DFT often gives such a metal moments that the real one lacks, so this one's may not be real."]}, "run_times": {"relaxation_and_ground_state": ["The learned potential PET-OMat, first guess at the structure, which DFT may not use (6 atoms): 14 s on 4 vCPUs (Intel Xeon).", "r²SCAN single point, 14 runs: from 10 s (6 atoms, 400 k-points, light settings) to 70 s (12 atoms, 200 k-points, spin-polarised, light settings) on 4 vCPUs (Intel Xeon), summing to 6.6 min.", "r²SCAN single point, 2 runs (12 atoms, spin-polarised): 26 s (192 k-points, light settings) and 46 s (484 k-points) on 16 vCPUs (Intel Xeon).", "r²SCAN relaxation, 2 runs (6 atoms, 432 k-points): 14 s (2 steps) and 18 s (5 steps) on 4 vCPUs (Intel Xeon).", "r²SCAN single point with band energies (12 atoms, 484 k-points, bands at 141 k-points, spin-polarised): 73 s on 16 vCPUs (Intel Xeon).", "r²SCAN single point with density of states (12 atoms, 98 k-points, 784-point k-mesh for the density of states, spin-polarised): 32 s on 16 vCPUs (Intel Xeon).", "r²SCAN+SOC single point with density of states (12 atoms, 98 k-points, 784-point k-mesh for the density of states): 49 s on 16 vCPUs (Intel Xeon).", "Together these used 90 vCPU-minutes."]}}